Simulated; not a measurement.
{"formula": "Rb2Na2P2Se6", "space_group": "C2/m", "property": "spin–orbit splittings at the band edges", "method": {"name": "r²SCAN with spin–orbit coupling", "program": "dft", "known_error": "In our tests on 11 semiconductors with no atom heavier than tellurium, r²SCAN's split-off energies were typically 5% under the measured ones (in Carrier and Wei, arXiv:cond-mat/0403409), while its gaps are usually too narrow, and its spin splittings have had only one test against measurement (Sakano et al., arXiv:1205.3005)."}, "notes": ["The bands, and so the gap, were made self-consistent with spin–orbit coupling, with no atom moved.", "The crystal has an inversion, which with time reversal keeps every level twofold, so no band's spins are split.", "Coordinates of k are in the reciprocal axes of the conventional cell.", "The remaining notes are on the crystal's structure and ground state.", "The gap in r²SCAN+rVV10 is typically 20 to 30% too narrow, by our tests."], "values": {"r²SCAN_gap_without_the_coupling_eV": 2.4, "r²SCAN_gap_with_the_coupling_eV": 2.38, "valence_top_at": "near k = (0.28, 1, −0.14)", "conduction_bottom_at": "zone-boundary point k = (0, 0, 0.5)", "valence_spin_splitting_meV": 0, "valence_spin_splitting_coefficient_α_eV_Å": 0, "conduction_spin_splitting_meV": 0, "conduction_spin_splitting_coefficient_α_eV_Å": 0}, "structure": {"cell": {"a": 7.009, "b": 12.091, "c": 8.838, "beta": 106.9}, "sites": [["Rb", "4g", 0, 0.1819, 0], ["Na", "4h", 0, 0.3334, 0.5], ["P", "4i", 0.0499, 0, 0.6353], ["Se", "4i", 0.2242, 0, 0.2924], ["Se", "8j", 0.2277, 0.1501, 0.7044]], "relaxed_in": "r²SCAN+rVV10", "starting_structure": "a calculated one, made by putting other elements into a structure from the Materials Project or the Crystallography Open Database and relaxing it with the learned potential PET-OMat"}, "ground_state": {"method": "r²SCAN+rVV10", "program": "dft", "energy_above_hull_meV_per_atom": 14, "magnetic_order": "none"}, "notes_on_the_results": {"notes": ["Without the coupling, neither edge is a threefold level that lies clear of the other bands, so no split-off energy is given."]}, "run_times": {"this_property": ["r²SCAN single point, 2 runs (12 atoms): 16 s (24 k-points) and 25 s (108 k-points) on 4 vCPUs (Intel Xeon).", "r²SCAN single point with band energies (12 atoms, 24 k-points, bands at 77 k-points): 6 s on 16 vCPUs (AMD EPYC).", "r²SCAN single point with band energies (12 atoms, 24 k-points, bands at 41 k-points): 24 s on 4 vCPUs (Intel Xeon).", "r²SCAN+SOC single point with band energies (12 atoms, 24 k-points, with a search for the band edges over many further k-points): 20 s on 16 vCPUs (Intel Xeon).", "Together these used 11 vCPU-minutes."]}}